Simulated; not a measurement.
{"formula": "KMn2O(HPO4)(PO4)", "space_group": "P2_1/m", "property": "dielectric response", "method": {"name": "r²SCAN+U (U = 1.7 eV on Mn) finite displacements for the vibrations and the Born charges, by forces and Berry phases, and HSE06 perturbation theory for the electronic permittivity, at 0 K, in its magnetic order", "program": "dft", "known_error": "In our tests of this method on magnetic insulators in which HSE06 gave a value, most of them with a U, the electronic permittivity was typically 5% from the measured one (12 crystals, whose mean errors reached 10%), and the static one typically 7% (15, many measured at room temperature, whose mean errors reached 21%), but no tested crystal was molecular or hydrogen-bonded."}, "notes": ["Perturbation theory here doesn't take r²SCAN with spin, so the electronic permittivity is HSE06's, on the same structure.", "Harmonic stretches of bonds to H lie several per cent above the real ones.", "Any group that turns in the real crystal, and would add to the static permittivity, is held here in one orientation.", "The indices and the reflectance, at normal incidence, hold well below the gap and above the vibrations, and the polarisability is by Clausius and Mossotti's relation. A single permittivity is a mean over directions, and the single index and the reflectance follow from the mean electronic permittivity. The principal indices are listed lowest first, and the birefringence is their spread.", "Tensors have x along a and y in the plane of a and b, and a Born tensor is that of the atom at its site's listed position, with a row for each direction of the field. An element's sites are numbered in the structure's order.", "The listed frequencies are harmonic, at Γ and transverse, with each degenerate set given once. Stability away from Γ wasn't calculated.", "The remaining notes are on the crystal's structure and ground state.", "In our tests on oxides, the gap in r²SCAN with a U missed measured ones by 0.5 eV on average, and was about as often too wide as too narrow.", "r²SCAN+U can choose the wrong magnetic order, or give one to a crystal that really has none."], "caution": "Some of these results are doubtful; see the notes after them.", "structure": {"cell": {"a": 6.253, "b": 6.911, "c": 8.85, "beta": 107.56}, "sites": [["K", "2e", 0.4472, 0.25, 0.8287], ["Mn", "2a", 0, 0, 0], ["Mn", "2e", 0.9627, 0.25, 0.2871], ["H", "2e", 0.5799, 0.25, 0.4941], ["P", "2e", 0.3895, 0.25, 0.1904], ["P", "2e", 0.9324, 0.25, 0.6543], ["O", "2e", 0.0196, 0.25, 0.5114], ["O", "2e", 0.2877, 0.25, 0.3285], ["O", "2e", 0.6433, 0.25, 0.2629], ["O", "2e", 0.6672, 0.25, 0.6059], ["O", "2e", 0.9179, 0.25, 0.0624], ["O", "4f", 0.0165, 0.0709, 0.7566], ["O", "4f", 0.3153, 0.0685, 0.0852]], "relaxed_in": "r²SCAN+U (U = 1.7 eV on Mn)", "starting_structure": "a measured one from the Crystallography Open Database"}, "values": {"static_permittivity": 7.62, "electronic_permittivity": 3.13, "ionic_permittivity": 4.49, "refractive_index": 1.77, "principal_refractive_indices": [1.754, 1.757, 1.794], "birefringence": 0.04, "reflectance_below_the_gap": 0.077, "electronic_polarisability_Å3_per_formula_unit": 18.1, "static_permittivity_tensor": [[6.7, 0, -0.74], [0, 9.08, 0], [-0.74, 0, 7.07]], "electronic_permittivity_tensor": [[3.12, 0, -0.06], [0, 3.08, 0], [-0.06, 0, 3.18]], "born_charges_e": [{"site": "K", "mean": 1.22, "tensor": [[1.39, 0, -0.08], [0, 1.18, 0], [0.06, 0, 1.09]]}, {"site": "Mn1", "mean": 3.2, "tensor": [[2.59, 0.09, 0.02], [0.16, 4.05, 0.85], [0.07, 0.91, 2.95]]}, {"site": "Mn2", "mean": 3.46, "tensor": [[3.99, 0, -0.5], [0, 2.59, 0], [-0.4, 0, 3.79]]}, {"site": "H", "mean": 0.69, "tensor": [[0.73, 0, 0.51], [0, 0.29, 0], [0.25, 0, 1.04]]}, {"site": "P1", "mean": 3.91, "tensor": [[4.46, 0, 0.58], [0, 3.85, 0], [0.12, 0, 3.41]]}, {"site": "P2", "mean": 3.95, "tensor": [[3.24, 0, -0.19], [0, 3.8, 0], [-0.66, 0, 4.81]]}, {"site": "O1", "mean": -2.05, "tensor": [[-1.44, 0, 1.0], [0, -0.91, 0], [1.32, 0, -3.81]]}, {"site": "O2", "mean": -1.72, "tensor": [[-2.67, 0, 0.31], [0, -1.03, 0], [0.25, 0, -1.46]]}, {"site": "O3", "mean": -2.09, "tensor": [[-3.97, 0, -1.01], [0, -1.04, 0], [-0.53, 0, -1.27]]}, {"site": "O4", "mean": -1.39, "tensor": [[-1.85, 0, -0.5], [0, -0.82, 0], [-0.38, 0, -1.51]]}, {"site": "O5", "mean": -1.92, "tensor": [[-0.87, 0, 0.43], [0, -2.93, 0], [0.43, 0, -1.96]]}, {"site": "O6", "mean": -1.89, "tensor": [[-1.05, 0.02, 0.15], [0.13, -2.53, 0.64], [0.16, 0.81, -2.08]]}, {"site": "O7", "mean": -1.74, "tensor": [[-1.75, -0.43, -0.44], [-0.55, -1.99, -0.68], [-0.41, -0.53, -1.46]]}], "infrared_active_frequencies_cm-1": [82, 92, 106, 130, 140, 144, 165, 185, 187, 189, 203, 228, 230, 237, 246, 269, 285, 296, 322, 323, 356, 397, 435, 443, 457, 469, 476, 525, 529, 533, 562, 589, 600, 601, 621, 869, 921, 965, 973, 1012, 1036, 1044, 1084, 1134, 3572], "permittivity_that_each_adds": [0.0, 0.57, 0.22, 0.02, 0.11, 0.09, 0.04, 0.08, 0.31, 0.11, 0.0, 0.17, 0.05, 0.07, 0.14, 0.04, 0.11, 0.09, 0.36, 0.11, 0.01, 0.1, 0.0, 0.2, 0.11, 0.06, 0.09, 0.07, 0.02, 0.18, 0.24, 0.01, 0.01, 0.03, 0.04, 0.03, 0.01, 0.05, 0.08, 0.13, 0.05, 0.1, 0.09, 0.1, 0.01], "other_optical_frequencies_cm-1": [84, 87, 104, 109, 135, 139, 146, 159, 177, 190, 195, 205, 206, 234, 259, 284, 327, 333, 370, 395, 415, 448, 453, 496, 506, 528, 539, 562, 588, 589, 602, 626, 875, 920, 962, 990, 1028, 1051, 1063, 1076, 1108, 3564], "highest_polar_longitudinal_frequency_cm-1": 3594}, "ground_state": {"method": "r²SCAN+U", "program": "dft", "energy_above_hull_meV_per_atom": 0, "magnetic_order": "ferromagnetic"}, "notes_on_the_results": {"notes": ["Of the 4.49 that the ions add to the mean permittivity, 0.57 comes from the vibration at 92 cm⁻¹ (kinetic energy 54% O and 35% K) and 0.36 from that at 322 cm⁻¹ (58% Mn and 37% O). The polar vibrations' mean frequency, weighted by what each adds and taken over inverse squares, is 182 cm⁻¹.", "The lowest optical vibration's kinetic energy is 79% O and 11% Mn, and the highest one's 94% H.", "Where the gap without exact exchange is narrow or closed, as it is here, HSE06's electronic permittivity can be far off.", "The structure's symmetry forbids piezoelectricity.", "For comparison, the crystal was relaxed again and calculated wholly in PBEsol, with a U of 3.9 eV on Mn. Its volume there is 0.2% smaller. Its gap on the k-mesh is then 0.68 eV. That gives a mean electronic permittivity of 3.91 and a static one of 8.80, with the lowest vibration at 72 cm⁻¹. That relaxation, and any run in PBEsol with phonons or Berry phases, count in this record's times, but not in its values."]}, "run_times": {"this_property": ["r²SCAN+U finite-difference Γ-point phonons with their ground state (30 atoms, 72 k-points, spin-polarised): 19 min on 16 vCPUs (AMD EPYC).", "r²SCAN+U single point with Berry-phase polarisation, 56 runs (30 atoms, 180 k-points, spin-polarised): 35 s to 2.2 min each on 16 vCPUs (AMD EPYC), summing to 81 min.", "HSE06 single point (30 atoms, 24 k-points, spin-polarised): 6.0 min on 16 vCPUs (AMD EPYC).", "HSE06 DFPT permittivity and Born charges with their ground state (30 atoms, 24 k-points, further k-points of its own for the field's response, spin-polarised): 8.9 min on 32 vCPUs (AMD EPYC).", "PBEsol+U single point, 2 runs (30 atoms, 24 k-points, spin-polarised): 23 to 30 s each on 4 vCPUs (AMD EPYC).", "PBEsol+U single point, 2 runs (30 atoms, spin-polarised): 19 s (128 k-points) and 25 s (120 k-points) on 16 vCPUs (AMD EPYC).", "PBEsol+U search for the lowest filling of the orbitals (30 atoms, 12 k-points, spin-polarised, light settings): 33 s on 4 vCPUs (AMD EPYC).", "PBEsol+U relaxation (30 atoms, 60 k-points, spin-polarised, 9 steps): 35 s on 16 vCPUs (AMD EPYC).", "PBEsol+U single point with band energies, 2 runs (30 atoms, 120 k-points, spin-polarised): 25 s (bands at 21 k-points) and 50 s (bands at 128 k-points) on 16 vCPUs (AMD EPYC).", "PBEsol+U DFPT Γ-point phonons, permittivity and Born charges with their ground state (30 atoms, 120 k-points, further k-points of its own for the field's response, spin-polarised): 18 min on 16 vCPUs (AMD EPYC).", "Together these used 39 vCPU-hours."]}}